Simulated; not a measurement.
{"formula": "Sr3Fe2PdO9", "space_group": "P-3m1", "property": "magnetic moments under pressure", "method": {"name": "r²SCAN+U (U = 2.5 eV on Fe), from cells of slightly less and more volume with the shape and atoms relaxed, at 0 K", "program": "dft", "known_error": "In our tests of r²SCAN on three strongly magnetic metals, the net moment's fall with pressure was within 12% of the measured one in two of them, but three times too small in YFe₂, and in 29 crystals whose d ln m/d ln V was 1 or more, another meta-GGA found no magnetic order in half, and typically differed by a factor of two in the rest."}, "notes": ["The remaining notes are on the crystal's structure and ground state.", "r²SCAN+U can choose the wrong magnetic order, or give one to a crystal that really has none."], "caution": "The crystal's structure or ground state is in some doubt; see the notes after the results.", "values": {"log_moment_slope_with_log_volume": 0.45, "hydrostatic_bulk_modulus_GPa": 158}, "structure": {"cell": {"a": 5.488, "c": 6.728}, "sites": [["Sr", "1a", 0, 0, 0], ["Sr", "2d", "1/3", "2/3", 0.3368], ["Fe", "2d", "1/3", "2/3", 0.8368], ["Pd", "1b", 0, 0, 0.5], ["O", "3e", 0.5, 0, 0], ["O", "6i", 0.1694, 0.8306, 0.6717]], "relaxed_in": "r²SCAN+U (U = 2.5 eV on Fe)", "starting_structure": "a calculated one from the Alexandria database"}, "ground_state": {"method": "r²SCAN+U", "program": "dft", "energy_above_hull_meV_per_atom": 35, "magnetic_order": "ferromagnetic"}, "notes_on_the_results": {"notes": ["With 2% less and more volume (steps of 0.02 in ln V), and the shape and atoms relaxed, in the same magnetic order, the pressure changes by +3.36 and −2.97 GPa, which is a bulk modulus of 158 GPa. Each 1% of volume changes a by 0.33% and c by 0.33%.", "The integral of the spin density's size, which is 0.60 μB per atom, changes by −0.68% when squeezed and by +1.14% when stretched, so d ln m/d ln V is 0.45. The net moment changes by −0.032 and +0.100 μB per formula unit.", "The remaining notes are on the crystal's structure and ground state.", "The crystal comes out as a metal with its U, which suits insulators: a U favours moments, and an order of charges or orbitals that would open a gap can be missed."]}, "run_times": {"this_property": ["r²SCAN+U relaxation in a fixed cell, 5 runs (15 atoms, 486 k-points, spin-polarised): from 25 s (3 steps) to 37 s (5 steps) on 16 vCPUs (AMD EPYC), summing to 2.6 min."]}}